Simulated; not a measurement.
{"formula": "GeO2", "space_group": "P3_121", "property": "band gap's change with temperature", "method": {"name": "the non-adiabatic theory of Allen, Heine and Cardona, with r²SCAN's electrons and harmonic phonons from displaced atoms in a supercell, and a learned potential's thermal expansion", "program": "VASP 6.6.1, with our DFT code for the Born charges, the electronic permittivity and the expansion's effect on the gap; UPET 0.3.1 for the learned potentials; phonopy 4.13.0 to test the phonons; and our own scripts for the force constants, the longest polar waves, Fröhlich's estimate and the expansion", "known_error": "In our tests on tetrahedral group IV, III–V and II–VI semiconductors, 12 slopes near 300 K were typically 12% off measurement, mostly too gentle, and 15 zero-point shifts 40% off (most against the values in Miglio et al., arXiv:2011.12765), mostly too large in size, but other crystals may err far more: in LiH the method missed nearly all of the gap's measured fall from 0 to 300 K."}, "notes": ["The thermal expansion is by the quasi-harmonic approximation to first order, in the learned potential PET-OMAD, on a structure that the potential relaxed and DFT didn't. Its strains are put on the cell that is given, and DFT gives their effect on the gap.", "Such potentials' expansions are typically 10 to 20% off measurement, and sometimes far more, and they often err on which axis expands more.", "The phonons were calculated in one supercell, of 54 atoms and with one wave vector for its electrons, and interpolated to a mesh of 18×18×14, with a correction for longer polar waves.", "A broadening of the levels by 20 meV leaves the polar phonons' part of the slope unsure by about 20%, and usually too steep.", "The interpolation has the atoms' dipoles but not their quadrupoles, which overstates the piezoelectric coupling to sound, and can steepen the gap's fall by a few hundredths of a meV/K.", "Each shift, and each change of the cell, is from the static crystal, whose atoms are at rest. A band edge's shift is positive upward in energy. The edges' wave vectors are the ground state's, and a real or warm crystal may order its valleys otherwise. Excitons, spin–orbit coupling and the phonons' anharmonicity are left out.", "Fröhlich's binding, αħω, is what the field of the polar phonons alone would give a carrier at its band edge, and is only for comparison. Its mass is the square of the mean of √m over directions and over the edge's bands, a polar phonon's energy from the edge.", "The remaining notes are on the crystal's structure and ground state.", "A real form can lie above another if it is made at high pressure or temperature. DFT can also misrank two forms, as r²SCAN puts rutile above anatase, and hcp Co above bcc.", "The gap in r²SCAN is typically 20 to 30% too narrow, by our tests."], "caution": "Some of these results are doubtful; see the notes after them.", "values": {"slope_at_300_K_meV_per_K": null, "zero_point_shift_meV": null, "shift_at_300_K_meV": null}, "structure": {"cell": {"a": 4.988, "c": 5.675}, "sites": [["Ge", "3a", 0.451, 0, "1/3"], ["O", "6c", 0.093, 0.6968, 0.4232]], "relaxed_in": "r²SCAN", "starting_structure": "a measured one from the Crystallography Open Database"}, "ground_state": {"method": "r²SCAN", "program": "our DFT code", "energy_above_hull_meV_per_atom": 58, "band_gap_eV": 4.22, "magnetic_order": "none"}, "notes_on_the_results": {"notes": ["No value is given.", "In r²SCAN a phonon branch is imaginary or nearly so between the wave vectors that were calculated.", "Either the crystal is close to a distortion or the interpolation fails, and harmonic averages can't be trusted.", "The run's numbers follow all the same, and may be far off.", "At a fixed lattice, zero-point motion moves the valence edge (at K) by +430 meV and the conduction edge (at Γ) by −192, and so the gap by −622.", "At 300 K these are +561, −285 and −845 meV.", "For comparison, the long-range field of polar phonons alone would bind a hole by 674 meV (α = 9.6, with ⟨√m⟩² = 15 electron masses), and an electron by 111 meV (α = 1.6, with ⟨√m⟩² = 0.42 electron masses).", "That is Fröhlich's αħω, with ε∞ = 2.9, ε₀ = 5.9 and a mean polar phonon of 70 meV.", "The phonons' mean energy is 53 meV.", "The atoms' root mean square displacements along one axis at 0 and 300 K are, in pm: O 6.2 and 11.2; Ge 3.8 and 8.5.", "The expansion changes the volume by +0.79% at 0 K and +1.22% at 300 K, by which temperature it has changed a by +0.46% and c by +0.30%.", "That would move the gap by −14 meV at 0 K and −22 meV at 300 K, with a slope of −0.049 meV/K.", "A second learned potential, PET-MAD, gives its own expansion, likewise of a structure that it relaxed, which moves the gap by −14 meV at 0 K and −22 meV at 300 K, with a slope of −0.049 meV/K.", "In all, the gap lies −636 meV from the static crystal's at 0 K, and −867 meV at 300 K.", "Near 300 K it changes by −1.215 meV/K: −1.166 by vibrations and −0.049 by expansion.", "With the static gap of 4.22 eV in r²SCAN, that leaves 3.35 eV at 300 K.", "None of these shifts is settled.", "Halving that mesh moves the shifts at 0 and 300 K by 13 and 0 meV, and the slope by 0.05 meV/K.", "Another valley lies close to the valence edge, and may shift differently.", "A hole couples so strongly that it may well trap itself, which this theory leaves out.", "Some phonons come out imaginary or next to zero from the interpolation, and the imaginary ones are left out.", "In VASP's runs for the vibrations, the gap between the wave vectors of the ground state's edges is 4.11 eV before any shift.", "The remaining notes are on the crystal's structure and ground state.", "The crystal lies 58 meV per atom above another structure of this formula, one from the Materials Project in space group P4_2/mnm."]}, "run_times": {"this_property": ["Our DFT code, r²SCAN single point, 8 runs (9 atoms): from 3 s (100 k-points) to 9 s (448 k-points) on 4 vCPUs (AMD EPYC), summing to 51 s.", "Our DFT code, r²SCAN DFPT permittivity and Born charges with their ground state (9 atoms, 100 k-points, 144-point k-mesh for the field's response in a reduced basis): 2.1 min on 4 vCPUs (AMD EPYC).", "The learned potential PET-OMAD, relaxation, and quasi-harmonic phonons in supercells (9-atom unit cell): 2.0 min on 4 vCPUs (AMD EPYC).", "Our DFT code, r²SCAN single point with band energies, 11 runs (9 atoms, 100 k-points): from 5 s to 9 s (both of those: bands at 26 k-points) on 4 vCPUs (AMD EPYC), summing to 66 s.", "The learned potential PET-MAD, relaxation, and quasi-harmonic phonons in supercells (9-atom unit cell): 3.5 min on 4 vCPUs (AMD EPYC)."]}}